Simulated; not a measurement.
{"title": "Diffusion of Pd through ordered TiTaN₂, by N vacancies", "series": ["Guests in ordered TiTaN₂, on the N site", "Pd in conducting nitrides, on a non-metal's site"], "method": "Plane-wave PAW DFT in our DFT code, in a neutral periodic cell of the ideal crystal, of fixed size, at 0 K, with no zero-point energy or spin–orbit coupling. The learned potential PET-OMat-S 1.0 proposed starting structures, and gives none of the values. r²SCAN relaxed them with quicker settings: a 2×2×2 k-mesh, a smearing of 0.2 eV, coarser grids, larger cores for a host's late metals, and plane waves that fade out around 390 eV. r²SCAN's energies are single points at those structures, on a 6×6×6 mesh (interpolated from a coarser one) with that cutoff at 510 eV and a search for lower electronic and magnetic states, and are extrapolated from a smearing of 0.1 eV to none. PBEsol, RPBE and optB86b-vdW gave single points on the coarse mesh, with spin only where r²SCAN has moments and with those structures stretched to each one's own lattice, and take r²SCAN's correction for the mesh. Tantalum has 13 valence electrons.", "search": "The potential found 22 forms and tried 127 paths between them. r²SCAN then made 20 relaxations, screened the saddles that could matter by single points, and made 29 climbing-image elastic bands, from bent starts. No saddle's vibrations were calculated. The search allows one vacancy, within 5.5 Å of the guest, and at most one host atom on a wrong site, so it leaves out clusters of vacancies. This is diffusion through the perfect lattice, while in a real film grain boundaries are often much faster.", "definitions": "The migration barrier is the highest saddle of the lowest path found on which the guest can travel without end, over the defect's lowest form. The pair has to travel as a whole, so the vacancy must also get round the guest, or leave it and come back. A binding energy is positive where the two attract. The activation energies are the highest saddle over the lone guest on its site, with and without the cost of making the vacancy, and hold at low temperature while few guests are paired. But where a vacancy costs less than the binding energy, most guests on these sites are paired in equilibrium, so the one with equilibrium vacancies counts from the pair, and equals the migration barrier. Clusters aren't allowed for. A guest that prefers another sort of site has to pay that difference too. A removed host atom joins its own pure element (hexagonal close-packed Ti; body-centred cubic Ta; N₂ gas), so energies for different sites aren't for one equilibrium. A relaxation volume is by how much the defect would swell the crystal at a fixed shape (which the bulk modulus also assumes), and directions are on the conventional cell's three axes.", "known_errors": "Against measurements, the main method's activation energies with equilibrium vacancies, taken at a pure element's chemical potential or midway between the two and not at these records' narrower limits, were 51% off on average (2.25 eV, and at worst 101% too high, for Mo in MoSi₂) for 10 cases in TiC, ZrC, NbC, NiAl, MoSi₂, TiSi₂, CoSi₂ and TiN, and 9 were too high. That misses our mark for the values. The other functionals erred alike. The cell's size and the search's limits explain a part. The rest, which wasn't tested, is probably that real samples are off stoichiometry, and diffuse by clusters of defects or along boundaries. So diffusion in a real film may be many decades faster. The barrier wasn't checked apart from the other terms. In tests, a final mesh 1.6 times as dense moved 9 barriers by 0.01 eV on average (0.4% of their size, and 0.03 eV at most), and 21 vacancies' formation energies by 0.03 eV on average (1.4% of their size, and 0.13 eV at most). Cells of twice the size moved 14 barriers by 0.09 eV on average (3.0% of their size, and 0.39 eV at most), and 12 vacancies' formation energies by 0.07 eV on average (2.3% of their size, and 0.29 eV at most). VASP in our DFT code's place moved 7 barriers by 0.01 eV on average (0.3% of their size, and 0.02 eV at most), and 4 vacancies' formation energies by 0.01 eV on average (0.3% of their size, and 0.02 eV at most). The search can miss a lower path or form. Of 53 routes that a test searched again, twice as hard and with other potentials, 4 ended with a saddle or a resting form over 0.1 eV lower, and 2 with one that much higher, by up to 23% of the barrier. Binding energies are less sure in proportion. The denser mesh moved 7 of them by 0.03 eV on average (9% of their size, and 0.06 eV at most), and the larger cells moved 10 by 0.04 eV (10%, and 0.14 eV at most).", "host": {"name": "ordered TiTaN₂", "structure": "rock salt with its two metals in the γ-LiFeO₂ order, as a model of the random alloy", "space_group": "I4_1/amd (141)", "r²SCAN lattice constants, Å": [4.319, 4.319, 8.647], "r²SCAN bulk modulus, GPa": 322, "supercell": "128 sites, at least 12.22 Å from their images", "formation energy, eV per atom": {"r²SCAN": -1.5, "PBEsol": -1.53, "RPBE": -1.12, "optB86b-vdW": -1.53}, "r²SCAN mean Bader charges, e": {"Ti": 1.74, "Ta": 2.06, "N": -1.9}}, "values": {"migration barrier, eV": {"r²SCAN": 2.79, "PBEsol": 2.98, "RPBE": 2.59, "optB86b-vdW": 2.93}, "vacancy's formation energy, eV": {"against pure N": {"r²SCAN": 1.84, "PBEsol": 2.62, "RPBE": 1.51, "optB86b-vdW": 2.46}}, "activation energy with equilibrium vacancies, eV": {"against pure N": {"r²SCAN": 4.46, "PBEsol": 4.97, "RPBE": 3.72, "optB86b-vdW": 4.88}}, "binding energy of the lowest pair, eV": {"r²SCAN": 0.17, "PBEsol": 0.64, "RPBE": 0.38, "optB86b-vdW": 0.51}, "activation energy at a fixed concentration of vacancies, eV": {"r²SCAN": 2.62, "PBEsol": 2.34, "RPBE": 2.21, "optB86b-vdW": 2.43}, "r²SCAN binding energy of a pair 5.29 Å apart, partly with the quicker settings, eV": -0.09, "the path's highest hop that moves the guest": {"in which": "the guest moves 2.18 Å", "its top over the lowest pair, eV": {"r²SCAN": 1.74, "PBEsol": 1.78, "RPBE": 1.65, "optB86b-vdW": 1.85}}, "directions": "That barrier is for travel along [0 1 0] or any equivalent. A vacancy that goes further than 5.5 Å from the guest wasn't tried, and might open more directions at that barrier.", "migration barrier in all three dimensions (an upper bound), eV": {"r²SCAN": 2.84, "PBEsol": 3.05, "RPBE": 2.67, "optB86b-vdW": 2.99}, "agreement": "r²SCAN, PBEsol, RPBE and optB86b-vdW put the migration barrier from 2.59 to 2.98 eV, a spread of 14% of r²SCAN's value."}, "rates": {"about": "Each is log₁₀ of a rate in s⁻¹, as ν exp(−E/kT) with that functional's energy. ν is 9.7 THz, the frequency in a sine-shaped well of the limiting hop's r²SCAN height, length and mass. That leaves out the entropy and the number of equivalent hops, which can add two or more decades, and an error of 0.1 eV is 0.75 decades at 400 °C.", "one pair's passages over the highest saddle": {"100 °C": {"r²SCAN": -24.7, "PBEsol": -27.2, "RPBE": -21.9, "optB86b-vdW": -26.6}, "400 °C": {"r²SCAN": -7.9, "PBEsol": -9.3, "RPBE": -6.4, "optB86b-vdW": -9.0}, "800 °C": {"r²SCAN": -0.1, "PBEsol": -1.0, "RPBE": 0.8, "optB86b-vdW": -0.8}}}, "the lowest form, in r²SCAN": {"form": "The guest is on a site of N, 0.13 Å from its centre. Empty site: N (4.3 Å from the guest).", "guest's nearest atoms' distances, Å": {"Ti": [2.32, 2.41, 2.41], "Ta": [2.47, 2.47, 2.52], "N": [2.91, 2.92, 2.96]}, "guest's Bader charge, e": -1.15, "guest's Bader volume, Å³": 17.0, "guest's moment, μB": 0.0, "relaxation volume, Å³": 11.3, "atoms around the guest (x y z from it, Å)": "Ti -0.09 0.00 2.32; Ti -0.05 -2.40 -0.21; Ti -0.05 2.40 -0.20; Ta 2.46 0.00 -0.16; Ta -2.46 0.00 -0.23; Ta -0.02 0.01 -2.52; N -0.04 -2.14 1.98; N -0.04 2.14 1.98; N 2.12 0.00 2.07; N -2.25 0.00 2.03; N 2.13 -2.18 -0.16; N 2.13 2.18 -0.16; N -2.24 -2.14 -0.13; N -2.24 2.14 -0.14; N -0.07 -2.15 -2.28; N -0.07 2.16 -2.28; N 2.14 0.00 -2.32; N -2.22 0.00 -2.34"}, "the highest saddle, in r²SCAN": {"on a hop in which": "an atom of N moves 3.12 Å", "that atom's nearest atoms' distances, Å": {"Ti": [1.88], "Ta": [1.94, 2.1], "Pd": [2.32]}, "guest's nearest atoms' distances, Å": {"Ti": [2.32, 2.35, 2.56], "N": [2.32, 2.88, 3.01], "Ta": [2.43, 2.55, 2.72]}, "guest's Bader charge, e": -1.15, "guest's Bader volume, Å³": 17.4, "guest's moment, μB": 0.0, "relaxation volume, Å³": 18.2, "atoms around the guest (x y z from it, Å)": "Ti -0.46 -0.54 2.21; N 0.56 1.03 2.00; Ti -0.12 2.28 -0.56; Ta 2.34 -0.30 -0.56; Ta -2.49 -0.12 -0.50; Ti -0.22 -2.50 -0.48; Ta -0.17 -0.21 -2.70; N 2.08 1.94 -0.48; N -2.41 -0.23 1.79; N -0.18 -2.48 1.77; N -2.29 2.00 -0.47; N 2.02 -2.36 -0.46; N -0.13 2.01 -2.57; N -2.31 -2.28 -0.46; N 1.99 -0.16 -2.65; Ta -2.17 1.97 1.70; Ta 2.14 2.10 1.66; N -0.11 -2.35 -2.55; N -2.28 -0.20 -2.63"}, "path": {"about": "Energies here are r²SCAN's with the quicker settings, over form A, which is the lowest with the final ones. These hops can be repeated without end, and each round advances the guest by 2.16 Å along [0 1 0] on average.", "forms": {"A": {"energy, eV": 0.0, "form": "The guest is on a site of N, 0.13 Å from its centre. Empty site: N (4.3 Å from the guest)."}, "B": {"energy, eV": 0.12, "form": "The guest is on a site of N, 0.42 Å from its centre. Empty site: N (2.6 Å from the guest)."}, "C": {"energy, eV": 0.31, "form": "The guest is on a site of N, 0.33 Å from its centre. Empty site: N (2.7 Å from the guest)."}}, "hops": [{"from": "B", "to": "C", "in which": "an atom of N moves 3.12 Å", "top, eV": 2.78}, {"from": "C", "to": "B", "in which": "an atom of N moves 3.12 Å", "top, eV": 2.78}, {"from": "B", "to": "B", "in which": "the guest moves 2.18 Å", "top, eV": 1.7}]}, "run_times": ["r²SCAN relaxation of the perfect supercell, in our DFT code (128 atoms): 82 s on 16 vCPUs (AMD EPYC).", "r²SCAN single points at the full cutoff, on the fine mesh with a search for lower electronic states, and on the coarse mesh, in our DFT code, 2 runs (127 to 128 atoms): 733 to 827 s each on 32 vCPUs (AMD EPYC).", "single points in PBEsol, RPBE, optB86b-vdW, in our DFT code, 2 runs (127 to 128 atoms): 118 to 195 s each on 8 vCPUs (AMD EPYC).", "relaxations of a reference crystal or molecule in each functional, in our DFT code, 10 runs (1 to 8 atoms): 5 to 110 s each on 8 vCPUs (AMD EPYC, Intel Xeon).", "a search for forms and paths with the learned potential PET-OMat-S 1.0, which only proposes structures (127 atoms): 1,741 s on 8 vCPUs (Intel Xeon).", "a stretch of the search for the lowest path, which is many r²SCAN relaxations and elastic bands, in our DFT code (127 atoms): 836 s on one H100.", "r²SCAN single points at the full cutoff, on the fine mesh with a search for lower electronic states, and on the coarse mesh, in our DFT code, 6 runs (127 to 128 atoms): 47 to 53 s each on one H100.", "single points in PBEsol, RPBE, optB86b-vdW, in our DFT code, 2 runs (127 to 128 atoms): 12 to 31 s each on one H100.", "a search for single sites' forms with the learned potential PET-OMat-S 1.0, which only proposes structures, 2 runs (127 to 128 atoms): 98 to 426 s each on 4 vCPUs (AMD EPYC).", "r²SCAN relaxations of one site, in our DFT code, 2 runs (127 to 128 atoms): 158 to 265 s each on 8 vCPUs (AMD EPYC, AMD EPYC 9755)."]}